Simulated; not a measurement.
{"series": "F, at the vacancy that O216 leaves in a stack of amorphous Al₂O₃ on amorphous InGa₃Zn₂O₈, and in stacks made from the same glass, by the channel's share of In among In and Ga", "what_changes": "the channel's share of In among In and Ga, and with it the glass's own bonds and built-in field, as it rearranged when its cations were replaced. So a change between members is partly an accident of this small cell, and needn't have the sign of the mean over a film", "about": "These values are gathered from the members' own records, and the series may have further members that aren't given here. A pair of members is compared in the methods that have both. The methods disagree on it if two put it in opposite orders, each by more than any stated margin, and it's otherwise too close to tell if one is within that margin. Signs are counted likewise. A percentage is null where the mean size is within the margin. Agreement between methods doesn't show that they're right.", "quantities": [{"quantity": "the binding energy against the free atoms or radicals, in eV, with the Fermi level at mid-gap in the material that each member names", "methods_and_checks": [{"for": ["50%: a vacancy of O, with amorphous InGaZnO₄"], "about": "Plane-wave PAW DFT, with waves that fade out about a cutoff of 510 eV and end at 561, the one k-point (¼, ¼, ¼) and 0.01 eV of Gaussian smearing. The meta-GGA r²SCAN and the screened hybrid HSE06 each relaxed all the atoms, at a fixed lattice. The learned potential PET-MAD proposed the forms. Each defect is in its lowest held charge, and a group such as OH is whole unless a note says otherwise. A layer's band edges are calculated apart, in the same functional on a k-mesh, and lined up by the potential at its inner atoms. They are the bulk material's, and lack a thin layer's confinement, though a monolayer's are those of the lone sheet. A crystal's have r²SCAN's shift from spin–orbit coupling, which nothing else has, and a glass's lie in the tails of its bands. Against 10 measured activation energies of H₂'s reaction with dangling bonds and of the H's loss, with zero-point terms, HSE06 was 0.35 eV off on average (16% of their size). That missed our marks, but beat predicting no change between like cases. The others' mean misses were: HISS 0.36 eV (17%), r²SCAN 0.39 eV (18%). At the Si and Ge of a channel, its barriers counted from H₂ in the gas were on average 0.33 eV too low (21%), and its energies to free an H atom 0.48 eV too high (18%). Some of the measured barriers count from H₂ dissolved in the oxide, which could move that first error by 0.1 eV (6%) either way. Those are all in Si, SiGe, SiC or SiO₂, and no other material's, passivant's or step's energy was checked. r²SCAN's anharmonic X–H stretches were on average 2.6% from 12 measured ones, some of them on free surfaces. That failed our check, as it did no better between like cases than predicting no change. Against 10 measured levels of dangling bonds at Si and SiC under SiO₂, HSE06 was 0.58 eV off on average (28% of the gap). That failed our check, as it did no better between like cases than predicting no change. On Si its +1/0 levels were on average 0.31 eV too low (28%), and its 0/−1 levels 0.13 eV too high (12%). On SiC those of a C adatom over a second-layer C, which may not be the measured centre, were 2.01 eV too high (62%). Against 46 measured levels of main-group defects in bulk crystals, placed in the middle of such stacks' channels, HSE06 gave a value for 43, and was 0.13 eV off on average (7% of the gap). That missed our marks, but beat predicting no change between like cases. Against 24 measured levels of transition metals placed likewise, HSE06 was 0.18 eV off on average (13% of the gap). That passed our check. Against 9 measured levels in insulators, which are less surely assigned, HSE06 gave a value for 7, and was 0.54 eV off on average (8% of the insulator's calculated gap), mostly too low. That missed our marks, but beat predicting no change between like cases. Against 36 measured valence offsets at insulators, HSE06 was 0.73 eV off on average (36% of their size), mostly too low. That missed our marks, but beat predicting no change between like cases. HSE06's isotropic hyperfine couplings were a median of 22% from 9 measured ones. That missed our marks, but beat predicting no change between like cases. For amorphous Al₂O₃ on amorphous InGaZnO₄, the HSE06 barrier for holes from amorphous InGaZnO₄ into amorphous Al₂O₃, as a mean over its interfaces, is 1.21 eV (127%) under one laboratory's measurement, and has the opposite sign, so which side's band edge is the higher is probably wrong here."}, {"for": ["75%: a vacancy of O, with amorphous In₃GaZn₂O₈"], "about": "Plane-wave PAW DFT, with waves that fade out about a cutoff of 510 eV and end at 561, the one k-point (¼, ¼, ¼) and 0.01 eV of Gaussian smearing. The meta-GGA r²SCAN and the screened hybrid HSE06 each relaxed all the atoms, at a fixed lattice. The learned potential PET-MAD proposed the forms. Each defect is in its lowest held charge, and a group such as OH is whole unless a note says otherwise. A layer's band edges are calculated apart, in the same functional on a k-mesh, and lined up by the potential at its inner atoms. They are the bulk material's, and lack a thin layer's confinement, though a monolayer's are those of the lone sheet. A crystal's have r²SCAN's shift from spin–orbit coupling, which nothing else has, and a glass's lie in the tails of its bands. Against 10 measured activation energies of H₂'s reaction with dangling bonds and of the H's loss, with zero-point terms, HSE06 was 0.35 eV off on average (16% of their size). That missed our marks, but beat predicting no change between like cases. The others' mean misses were: HISS 0.36 eV (17%), r²SCAN 0.39 eV (18%). At the Si and Ge of a channel, its barriers counted from H₂ in the gas were on average 0.33 eV too low (21%), and its energies to free an H atom 0.48 eV too high (18%). Some of the measured barriers count from H₂ dissolved in the oxide, which could move that first error by 0.1 eV (6%) either way. Those are all in Si, SiGe, SiC or SiO₂, and no other material's, passivant's or step's energy was checked. r²SCAN's anharmonic X–H stretches were on average 2.6% from 12 measured ones, some of them on free surfaces. That failed our check, as it did no better between like cases than predicting no change. Against 10 measured levels of dangling bonds at Si and SiC under SiO₂, HSE06 was 0.58 eV off on average (28% of the gap). That failed our check, as it did no better between like cases than predicting no change. On Si its +1/0 levels were on average 0.31 eV too low (28%), and its 0/−1 levels 0.13 eV too high (12%). On SiC those of a C adatom over a second-layer C, which may not be the measured centre, were 2.01 eV too high (62%). Against 46 measured levels of main-group defects in bulk crystals, placed in the middle of such stacks' channels, HSE06 gave a value for 43, and was 0.13 eV off on average (7% of the gap). That missed our marks, but beat predicting no change between like cases. Against 24 measured levels of transition metals placed likewise, HSE06 was 0.18 eV off on average (13% of the gap). That passed our check. Against 9 measured levels in insulators, which are less surely assigned, HSE06 gave a value for 7, and was 0.54 eV off on average (8% of the insulator's calculated gap), mostly too low. That missed our marks, but beat predicting no change between like cases. Against 36 measured valence offsets at insulators, HSE06 was 0.73 eV off on average (36% of their size), mostly too low. That missed our marks, but beat predicting no change between like cases. HSE06's isotropic hyperfine couplings were a median of 22% from 9 measured ones. That missed our marks, but beat predicting no change between like cases."}], "members": [{"member": "50%: a vacancy of O, with amorphous InGaZnO₄", "note": "At mid-gap HSE06 has the charge +2 when bare, and +1 with the passivant. Bare: In r²SCAN charge +2 lies 0.15 eV lower, by its relaxation alone, once the defect has moved to a site nearby, which isn't counted here.", "HSE06": 4.06, "HISS": 4.13, "r²SCAN": 4.71}, {"member": "75%: a vacancy of O, with amorphous In₃GaZn₂O₈", "note": "At mid-gap HSE06 has the charge +2 when bare, and +1 with the passivant.", "HSE06": 3.57, "HISS": 3.73, "r²SCAN": 4.27}], "agreement": {"margin": 0.05, "all methods": {"on_each_member's_sign": {"agree": 2, "disagree": 0}, "on_each_pair's_order": {"agree": 1, "disagree": 0}}, "HISS against HSE06": {"on_each_member's_sign": {"agree": 2, "disagree": 0}, "on_each_pair's_order": {"agree": 1, "disagree": 0}, "mean_difference": 0.115, "mean_absolute_difference_as_percent_of_the_mean_size": 3.0, "mean_absolute_difference_in_changes_between_members_as_percent_of_their_mean_size": 18.4}, "r²SCAN against HSE06": {"on_each_member's_sign": {"agree": 2, "disagree": 0}, "on_each_pair's_order": {"agree": 1, "disagree": 0}, "mean_difference": 0.675, "mean_absolute_difference_as_percent_of_the_mean_size": 17.7, "mean_absolute_difference_in_changes_between_members_as_percent_of_their_mean_size": 10.2}}}, {"quantity": "the energy that passivation takes up, in eV, with atoms exchanged with their elements and the Fermi level at mid-gap in the material that each member names", "methods_and_checks": [{"for": ["50%: a vacancy of O, with amorphous InGaZnO₄"], "about": "Plane-wave PAW DFT, with waves that fade out about a cutoff of 510 eV and end at 561, the one k-point (¼, ¼, ¼) and 0.01 eV of Gaussian smearing. The meta-GGA r²SCAN and the screened hybrid HSE06 each relaxed all the atoms, at a fixed lattice. The learned potential PET-MAD proposed the forms. Each defect is in its lowest held charge, and a group such as OH is whole unless a note says otherwise. A layer's band edges are calculated apart, in the same functional on a k-mesh, and lined up by the potential at its inner atoms. They are the bulk material's, and lack a thin layer's confinement, though a monolayer's are those of the lone sheet. A crystal's have r²SCAN's shift from spin–orbit coupling, which nothing else has, and a glass's lie in the tails of its bands. Against 10 measured activation energies of H₂'s reaction with dangling bonds and of the H's loss, with zero-point terms, HSE06 was 0.35 eV off on average (16% of their size). That missed our marks, but beat predicting no change between like cases. The others' mean misses were: HISS 0.36 eV (17%), r²SCAN 0.39 eV (18%). At the Si and Ge of a channel, its barriers counted from H₂ in the gas were on average 0.33 eV too low (21%), and its energies to free an H atom 0.48 eV too high (18%). Some of the measured barriers count from H₂ dissolved in the oxide, which could move that first error by 0.1 eV (6%) either way. Those are all in Si, SiGe, SiC or SiO₂, and no other material's, passivant's or step's energy was checked. r²SCAN's anharmonic X–H stretches were on average 2.6% from 12 measured ones, some of them on free surfaces. That failed our check, as it did no better between like cases than predicting no change. Against 10 measured levels of dangling bonds at Si and SiC under SiO₂, HSE06 was 0.58 eV off on average (28% of the gap). That failed our check, as it did no better between like cases than predicting no change. On Si its +1/0 levels were on average 0.31 eV too low (28%), and its 0/−1 levels 0.13 eV too high (12%). On SiC those of a C adatom over a second-layer C, which may not be the measured centre, were 2.01 eV too high (62%). Against 46 measured levels of main-group defects in bulk crystals, placed in the middle of such stacks' channels, HSE06 gave a value for 43, and was 0.13 eV off on average (7% of the gap). That missed our marks, but beat predicting no change between like cases. Against 24 measured levels of transition metals placed likewise, HSE06 was 0.18 eV off on average (13% of the gap). That passed our check. Against 9 measured levels in insulators, which are less surely assigned, HSE06 gave a value for 7, and was 0.54 eV off on average (8% of the insulator's calculated gap), mostly too low. That missed our marks, but beat predicting no change between like cases. Against 36 measured valence offsets at insulators, HSE06 was 0.73 eV off on average (36% of their size), mostly too low. That missed our marks, but beat predicting no change between like cases. HSE06's isotropic hyperfine couplings were a median of 22% from 9 measured ones. That missed our marks, but beat predicting no change between like cases. For amorphous Al₂O₃ on amorphous InGaZnO₄, the HSE06 barrier for holes from amorphous InGaZnO₄ into amorphous Al₂O₃, as a mean over its interfaces, is 1.21 eV (127%) under one laboratory's measurement, and has the opposite sign, so which side's band edge is the higher is probably wrong here."}, {"for": ["75%: a vacancy of O, with amorphous In₃GaZn₂O₈"], "about": "Plane-wave PAW DFT, with waves that fade out about a cutoff of 510 eV and end at 561, the one k-point (¼, ¼, ¼) and 0.01 eV of Gaussian smearing. The meta-GGA r²SCAN and the screened hybrid HSE06 each relaxed all the atoms, at a fixed lattice. The learned potential PET-MAD proposed the forms. Each defect is in its lowest held charge, and a group such as OH is whole unless a note says otherwise. A layer's band edges are calculated apart, in the same functional on a k-mesh, and lined up by the potential at its inner atoms. They are the bulk material's, and lack a thin layer's confinement, though a monolayer's are those of the lone sheet. A crystal's have r²SCAN's shift from spin–orbit coupling, which nothing else has, and a glass's lie in the tails of its bands. Against 10 measured activation energies of H₂'s reaction with dangling bonds and of the H's loss, with zero-point terms, HSE06 was 0.35 eV off on average (16% of their size). That missed our marks, but beat predicting no change between like cases. The others' mean misses were: HISS 0.36 eV (17%), r²SCAN 0.39 eV (18%). At the Si and Ge of a channel, its barriers counted from H₂ in the gas were on average 0.33 eV too low (21%), and its energies to free an H atom 0.48 eV too high (18%). Some of the measured barriers count from H₂ dissolved in the oxide, which could move that first error by 0.1 eV (6%) either way. Those are all in Si, SiGe, SiC or SiO₂, and no other material's, passivant's or step's energy was checked. r²SCAN's anharmonic X–H stretches were on average 2.6% from 12 measured ones, some of them on free surfaces. That failed our check, as it did no better between like cases than predicting no change. Against 10 measured levels of dangling bonds at Si and SiC under SiO₂, HSE06 was 0.58 eV off on average (28% of the gap). That failed our check, as it did no better between like cases than predicting no change. On Si its +1/0 levels were on average 0.31 eV too low (28%), and its 0/−1 levels 0.13 eV too high (12%). On SiC those of a C adatom over a second-layer C, which may not be the measured centre, were 2.01 eV too high (62%). Against 46 measured levels of main-group defects in bulk crystals, placed in the middle of such stacks' channels, HSE06 gave a value for 43, and was 0.13 eV off on average (7% of the gap). That missed our marks, but beat predicting no change between like cases. Against 24 measured levels of transition metals placed likewise, HSE06 was 0.18 eV off on average (13% of the gap). That passed our check. Against 9 measured levels in insulators, which are less surely assigned, HSE06 gave a value for 7, and was 0.54 eV off on average (8% of the insulator's calculated gap), mostly too low. That missed our marks, but beat predicting no change between like cases. Against 36 measured valence offsets at insulators, HSE06 was 0.73 eV off on average (36% of their size), mostly too low. That missed our marks, but beat predicting no change between like cases. HSE06's isotropic hyperfine couplings were a median of 22% from 9 measured ones. That missed our marks, but beat predicting no change between like cases."}], "members": [{"member": "50%: a vacancy of O, with amorphous InGaZnO₄", "note": "At mid-gap HSE06 has the charge +2 when bare, and +1 with the passivant. Bare: In r²SCAN charge +2 lies 0.15 eV lower, by its relaxation alone, once the defect has moved to a site nearby, which isn't counted here.", "HSE06": -3.29, "HISS": -3.49, "r²SCAN": -3.85}, {"member": "75%: a vacancy of O, with amorphous In₃GaZn₂O₈", "note": "At mid-gap HSE06 has the charge +2 when bare, and +1 with the passivant.", "HSE06": -2.79, "HISS": -3.08, "r²SCAN": -3.41}], "agreement": {"margin": 0.05, "all methods": {"on_each_member's_sign": {"agree": 2, "disagree": 0}, "on_each_pair's_order": {"agree": 1, "disagree": 0}}, "HISS against HSE06": {"on_each_member's_sign": {"agree": 2, "disagree": 0}, "on_each_pair's_order": {"agree": 1, "disagree": 0}, "mean_difference": -0.245, "mean_absolute_difference_as_percent_of_the_mean_size": 8.1, "mean_absolute_difference_in_changes_between_members_as_percent_of_their_mean_size": 18.0}, "r²SCAN against HSE06": {"on_each_member's_sign": {"agree": 2, "disagree": 0}, "on_each_pair's_order": {"agree": 1, "disagree": 0}, "mean_difference": -0.59, "mean_absolute_difference_as_percent_of_the_mean_size": 19.4, "mean_absolute_difference_in_changes_between_members_as_percent_of_their_mean_size": 12.0}}}]}